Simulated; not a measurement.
{"formula": "Y6Cu2Al", "space_group": "Immm", "property": "plasma frequency and Fermi velocity", "method": {"name": "r²SCAN", "program": "The DFT code and BoltzTraP2 26.3.1", "known_error": "In our tests on 28 metals, its plasma frequencies missed the measured ones by 13% in the median and were mostly too high, most of all in the magnets Fe and FeSn, at 1.7 and 2.6 times the measured."}, "notes": ["BoltzTraP2 interpolated the bands from 591 irreducible k-points. The sums over the Fermi surface are at 300 K, without spin–orbit coupling. The plasma frequency is Drude's, unscreened. All electrons are taken to have one mean free path λ, which isn't calculated. Correlations that make electrons heavier are left out."], "structure": {"cell": {"a": 9.371, "b": 9.863, "c": 10.159}, "sites": [["Y", "8l", 0, 0.3095, 0.2395], ["Y", "8m", 0.1923, 0, 0.1736], ["Y", "8n", 0.281, 0.3191, 0], ["Cu", "4g", 0, 0.1685, 0], ["Cu", "4i", 0, 0, 0.3812], ["Al", "2b", 0, 0.5, 0.5], ["Al", "2d", 0.5, 0, 0.5]], "relaxed_in": "r²SCAN", "starting_structure": "a calculated one from the Alexandria database"}, "values": {"plasma_frequency_eV": 1.87, "rms_fermi_velocity_1e5_m_per_s": 2.15, "resistivity_times_mean_free_path_1e-16_ohm_m2": 31.8, "lowest_plasma_frequency_eV": 1.75, "highest_plasma_frequency_eV": 2.03, "resistivity_times_mean_free_path_along_best_axis_1e-16_ohm_m2": 27.9, "resistivity_times_mean_free_path_along_worst_axis_1e-16_ohm_m2": 36.6}, "ground_state": {"method": "r²SCAN", "program": "dft", "energy_above_hull_meV_per_atom": 4, "magnetic_order": "none"}, "notes_on_the_results": {"notes": ["The plasma frequency is 2.03 eV along a, 1.83 along c and 1.75 along b, with a root mean square of 1.87. On their own k-mesh, these sums have 0.76 states per eV and atom at the Fermi level.", "The resistivity times λ is 27.9 × 10⁻¹⁶ Ω m² along a, 32.2 along c and 36.6 along b, with a harmonic mean of 31.8."]}, "run_times": {"this_property": ["r²SCAN single point with band energies, 7 runs (18 atoms, 96 k-points): from 15 s (bands at 38 k-points) to 75 s (bands at 591 k-points) on 16 vCPUs (AMD EPYC), summing to 4.7 min.", "BoltzTraP2, band interpolation and Boltzmann transport, 4 runs (18 atoms, 11 bands): from 3 s (38 irreducible k-points) to 4 s (591 irreducible k-points) on 4 vCPUs (AMD EPYC), summing to 13 s.", "Together these used 76 vCPU-minutes."]}}